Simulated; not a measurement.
{"material": "amorphous In₃₉Ga₃₅Zn₂₆ oxide", "nominal_atomic_percent": {"Ga": 14.77, "In": 16.46, "O": 57.81, "Zn": 10.97}, "how_its_cells_were_made": "The learned potential PET-MAD-S 1.6 cooled 6 melts of about 100 atoms (starting temperature 3200 to 3500 K) at 71 to 77 K/ps, with its pressure corrected to DFT's, to 45% of their starting temperature, and then to 300 K in a few ps. VASP, in r²SCAN+rVV10 without spin, then relaxed each glass's atoms and volume at 0 K. Springs kept the hot anions from pairing. So fast a quench leaves more disorder than a real glass has, and the composition may really crystallise or unmix.", "cell": "Number 1 of 5. One cell's values scatter about the glass's.", "atoms_in_the_cell": {"Ga": 15, "In": 17, "O": 59, "Zn": 11}, "structure": {"method": "A learned potential's quench, last relaxed in r²SCAN+rVV10 by our DFT code.", "cubic_cell_side_angstrom": 10.765, "positions_angstrom": {"Ga": [[8.99, 8.69, 2.63], [10.21, 9.54, 5.1], [8.34, 5.2, 1.14], [6.46, 10.3, 2.74], [7.59, 1.86, 0.94], [10.19, 2.71, 2.34], [4.47, 8.39, 4.31], [2.17, 9.45, 5.89], [5.21, 8.35, 8.66], [1.49, 8.13, 3.05], [1.38, 4.06, 7.95], [7.36, 6.04, 8.95], [9.28, 4.48, 6.33], [5.72, 4.08, 2.35], [2.63, 3.42, 2.76]], "In": [[4.82, 5.88, 7.0], [0.75, 10.18, 0.67], [0.11, 10.21, 8.27], [4.75, 1.31, 0.53], [2.05, 7.44, 8.96], [9.4, 3.39, 9.35], [1.79, 5.93, 5.49], [3.03, 0.97, 8.54], [3.75, 9.12, 0.83], [4.29, 4.64, 10.43], [0.62, 1.77, 5.69], [3.78, 3.1, 5.62], [5.61, 10.73, 6.04], [5.82, 2.87, 8.27], [7.2, 7.41, 5.13], [1.0, 5.46, 0.67], [10.1, 7.09, 7.16]], "O": [[1.83, 6.6, 2.17], [6.21, 9.36, 4.39], [3.74, 7.59, 7.79], [0.69, 3.75, 9.74], [2.96, 2.03, 1.49], [7.87, 7.73, 9.7], [6.05, 9.77, 7.85], [10.74, 8.15, 8.9], [8.84, 5.54, 7.81], [4.58, 1.51, 7.03], [8.83, 10.37, 8.84], [10.57, 8.27, 3.6], [7.39, 1.14, 2.64], [2.56, 5.68, 10.07], [3.86, 9.86, 5.28], [2.14, 9.67, 2.26], [2.99, 4.72, 6.82], [0.55, 8.53, 6.26], [6.77, 0.65, 10.62], [7.28, 9.02, 1.66], [1.92, 8.56, 10.68], [8.08, 4.78, 10.17], [10.01, 0.33, 6.5], [4.51, 7.8, 2.52], [10.48, 5.64, 5.32], [7.22, 1.33, 5.74], [4.15, 2.68, 9.58], [6.58, 5.6, 1.67], [6.44, 7.12, 7.63], [5.55, 3.96, 6.49], [10.01, 2.39, 4.22], [7.85, 2.58, 8.25], [8.92, 4.14, 2.51], [1.01, 0.74, 9.77], [1.99, 2.36, 7.24], [10.41, 3.33, 7.17], [2.53, 7.77, 4.65], [0.44, 1.14, 1.9], [9.67, 9.27, 0.9], [3.98, 4.56, 1.72], [8.65, 8.35, 6.27], [1.05, 5.94, 7.66], [2.39, 2.22, 4.28], [2.13, 10.07, 7.64], [9.87, 6.27, 0.9], [5.34, 3.2, 3.87], [9.27, 2.43, 0.54], [2.9, 4.79, 4.11], [5.21, 6.84, 5.1], [3.89, 10.63, 10.07], [6.09, 3.0, 0.91], [5.07, 7.88, 10.44], [8.86, 10.04, 3.95], [4.8, 10.58, 2.04], [0.97, 3.78, 1.91], [1.12, 10.6, 4.79], [7.93, 4.8, 5.18], [5.66, 5.03, 8.97], [8.2, 7.12, 3.35]], "Zn": [[8.36, 0.94, 7.4], [7.91, 9.87, 10.61], [3.59, 6.14, 2.84], [9.67, 7.71, 10.44], [1.33, 2.25, 0.32], [2.02, 0.64, 3.12], [8.52, 1.14, 4.24], [7.82, 8.89, 7.99], [9.26, 5.55, 3.77], [6.8, 3.24, 5.14], [6.17, 7.46, 1.33]]}}, "density": {"method": "The volume that VASP's r²SCAN+rVV10 gave after the learned potential's quench.", "known_error": "It was 4% from the measured density (root mean square) in 45 oxide glasses and dense films.", "g_per_cm3": 6.2}, "thermal_conductivity": {"method": "Calculated by the harmonic theory of Allen and Feldman, in r²SCAN+rVV10 without spin, by our plane-wave PAW DFT code. That relaxed the cell's atoms again at its volume, to 0.003 eV/Å, and found its force constants by perturbation theory, at 500 eV and Γ. They were interpolated to 4×4×4 wavevectors, with the long-ranged forces of the Born charges. A mode's diffusivity sums its couplings to the others by the heat flux, and we gave that sum's delta function a Gaussian's standard deviation of 1 meV, which is four spacings of the lower half of the modes. The modes have Bose–Einstein statistics, and the structure is frozen at every temperature. Anharmonicity, the long free paths of sound waves, any electrons' heat and a film's interfaces are left out.", "known_error": "It usually reads low, and it failed its check on films. For about 55 bulk oxide glasses at room temperature, it gave a median 0.8 of the measured value, and 0.65 to 1.1 for eight in ten. About a quarter of those were measured as diffusivities, which we multiplied by our own heat capacities. For 19 oxide and nitride films the median was 0.8 too, but that range was 0.5 to 1.6, and it predicted the changes between one laboratory's films no better than assuming none. In–Zn and In–Ga–Zn oxides read 0.45 to 0.75, and no oxide of Hf or Zr could be checked. Other temperatures are nearly unchecked, and the cold values can be much lower still, as Si₃N₄'s was at 100 K.", "at_300_k_w_per_m_k": 0.816, "along_x_y_and_z_at_300_k_w_per_m_k": [0.864, 0.806, 0.777], "by_temperature_w_per_m_k": {"100 K": 0.456, "150 K": 0.6, "200 K": 0.7, "250 K": 0.768, "300 K": 0.816, "400 K": 0.874, "500 K": 0.905, "600 K": 0.923}}, "dielectric_response": {"method": "Perturbation theory in r²SCAN+rVV10 by our DFT code, on a shifted 2×2×2 mesh, with the ions' part from the harmonic modes at Γ. One soft mode can dominate that part in a cell.", "known_error": "These weren't themselves checked against measurements. In 356 oxide cells both constants were a median 2% above those of a method in VASP, whose static constant erred by about 25% against measured oxides. That one was 1.6 to 1.8 times too high for five of nine films with much La or Zr, and only 0.4 to 0.6 of the four highest measured constants, those of Nb₂O₅, SrTa₂O₆, LaLuO₃ and a bismuth borate.", "electronic_dielectric_constant": 4.27, "static_dielectric_constant": 15.0, "mean_born_charges_e": {"Ga": 2.97, "In": 3.24, "O": -2.09, "Zn": 2.17}}, "notes_on_the_results": {"remarks": ["One melt gave no relaxation. The relaxation stalled."]}, "run_times": ["r²SCAN+rVV10 relaxation, perturbation theory with a field and Allen–Feldman sums in our DFT code (102 atoms): 670 s on 16 vCPUs (AMD EPYC)."]}